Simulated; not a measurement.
{"formula": "Be2SiO4", "space_group": "R-3", "property": "spin–orbit splittings at the band edges", "method": {"name": "r²SCAN with spin–orbit coupling", "program": "dft", "known_error": "In our tests on 11 semiconductors with no atom heavier than tellurium, r²SCAN's split-off energies were typically 5% under the measured ones (in Carrier and Wei, arXiv:cond-mat/0403409), while its gaps are usually too narrow, and its spin splittings have had only one test against measurement (Sakano et al., arXiv:1205.3005)."}, "notes": ["The bands, and so the gap, were made self-consistent with spin–orbit coupling, with no atom moved.", "The crystal has an inversion, which with time reversal keeps every level twofold, so no band's spins are split.", "Coordinates of k are in the reciprocal axes of the conventional cell.", "The remaining notes are on the crystal's structure and ground state.", "The gap in r²SCAN is typically 20 to 30% too narrow, by our tests."], "values": {"r²SCAN_gap_without_the_coupling_eV": 6.7, "r²SCAN_gap_with_the_coupling_eV": 6.7, "valence_top_at": "near k = (0, 0.01, 0.4)", "conduction_bottom_at": "Γ", "valence_spin_splitting_meV": 0, "valence_spin_splitting_coefficient_α_eV_Å": 0, "conduction_spin_splitting_meV": 0, "conduction_spin_splitting_coefficient_α_eV_Å": 0}, "measured": ["Measured: band gap 8.5 eV (single crystal, 300 K, estimate from VUV reflection and luminescence excitation spectra)."], "structure": {"cell": {"a": 12.465, "c": 8.241}, "sites": [["Be", "18f", 0.0156, 0.21, 0.4156], ["Be", "18f", 0.0174, 0.2117, 0.0844], ["Si", "18f", 0.0159, 0.2115, 0.7499], ["O", "18f", 0, 0.6671, 0.5834], ["O", "18f", 0.0868, 0.2089, 0.5847], ["O", "18f", 0.0881, 0.2095, 0.2498], ["O", "18f", 0.0877, 0.2098, 0.9152]], "relaxed_in": "r²SCAN", "starting_structure": "a measured one from the Crystallography Open Database"}, "ground_state": {"method": "r²SCAN", "program": "dft", "energy_above_hull_meV_per_atom": 0, "magnetic_order": "none"}, "notes_on_the_results": {"notes": ["Without the coupling, neither edge is a threefold level that lies clear of the other bands, so no split-off energy is given."]}, "run_times": {"this_property": ["r²SCAN+SOC single point with band energies (42 atoms, 3×3×3 k-mesh, with a search for the band edges over many further k-points): 20 s on 16 vCPUs (AMD EPYC)."]}}